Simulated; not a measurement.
{"formula": "K6Si2O7", "space_group": "P2_1/c", "property": "point defect", "of": {"defect": "Ba on K's site", "site": ["K", "4e", 0.2931, 0.5262, 0.0454]}, "method": {"name": "r²SCAN supercell at one k-point, searched from several starting structures in PBEsol, relaxed in VASP, given its energies by single points in our DFT code, corrected for its size, and set against HSE06's band edges", "program": "VASP 6.6.1 for the supercells' structures, with our DFT code for their energies, our DFT code for the band edges and the permittivity, and pydefect 0.10.1 for the correction", "known_error": "Twenty donors' levels were 0.15 eV from measured ones on average, but the seven deeper than 0.1 eV were 0.4 off and the worst 1.4; formation energies were 0.5 eV off for Schottky and Frenkel pairs, nearly all in halides, and a like calculation of neutral oxygen vacancies was 0.8 eV off. All those tests but the oxygen vacancies' had VASP's energies for the supercells, and not our DFT code's. The cells weren't relaxed again in our DFT code, which would usually change the energies only slightly."}, "notes": ["Charges from +1 to −1 were calculated, in a supercell of 60 atoms whose images lie 10.9 Å apart. There, at one mean-value k-point, away from Γ, VASP relaxed twelve defect structures with PBEsol, and then, with r²SCAN, the best at each charge that the defect held. A relaxation stops, often at its first step in the second functional, once it is predicted to gain under 4 meV more in the first or 8 meV in the second, and that gain is counted. One that runs out of steps may have up to 50 meV left. The size correction (after Kumagai and Oba) uses a static permittivity of 6.3 to 7.8 by axis. Of three sites it is on the one that is lowest at a charge of +1, by 0.01 and 0.31 eV in PBEsol. Its other charges were started only there, and on another site its levels may differ.", "The remaining notes are on the crystal's structure and ground state.", "The gap in r²SCAN is typically 20 to 30% too narrow, by our tests."], "caution": "Some of these results are doubtful; see the notes after them.", "values": {"host_band_gap_eV": 5.25, "stable_charges": [1, 0], "further_charges_may_be_stable": true, "transition_levels": [{"charges": "+1/0", "above_valence_band_eV": 5.11, "below_conduction_band_eV": 0.14, "kind": "shallow donor"}], "formation_energy_with_fermi_level_at_valence_band_top_eV": {"+1": -3.24, "0": 1.87}, "formation_energy_with_fermi_level_in_mid_gap_eV": -0.61, "growth_for_these_energies": {"favours_the_defect": "most", "chemical_potentials_from_elements_at_0_K_eV": {"Ba": -1.29, "K": 0.0}, "in_equilibrium_with": ["elemental K", "solid KSi from the Materials Project", "solid Ba₂SiO₄ from the Materials Project"]}}, "structure": {"cell": {"a": 6.436, "b": 8.87, "c": 10.855, "beta": 124.88}, "sites": [["K", "4e", 0.1028, 0.2179, 0.2224], ["K", "4e", 0.2931, 0.5262, 0.0454], ["K", "4e", 0.4708, 0.149, 0.0857], ["Si", "4e", 0.174, 0.636, 0.6263], ["O", "2a", 0, 0, 0], ["O", "4e", 0.0054, 0.2147, 0.4346], ["O", "4e", 0.2391, 0.5818, 0.7878], ["O", "4e", 0.4279, 0.6589, 0.6287]], "relaxed_in": "r²SCAN", "starting_structure": "a measured one from the Crystallography Open Database"}, "ground_state": {"method": "r²SCAN", "program": "our DFT code", "energy_above_hull_meV_per_atom": 0, "magnetic_order": "none"}, "notes_on_the_results": {"notes": ["Aligned by the mean electrostatic potential, HSE06's valence-band top lies 0.78 eV below r²SCAN's, and its conduction-band bottom 0.22 eV above r²SCAN's, whose gap is 4.24 eV with the supercell's settings. Unless it is said below, a deep level stays put while those edges move, so its depth changes by that edge's shift.", "The formation energies and levels are from single points in our DFT code with r²SCAN, at the same k-point, on the structures that VASP relaxed: the perfect cell's and the defect's at a charge of +1. The elements' energies are our DFT code's too, as the chemical potentials are. The structures, the spins, the orbitals that decide which states count and the band masses are VASP's. So are r²SCAN's own gap and band edges above.", "The level (+1/0) is shallow: no deeper state of its electron was found by a search that began in PBEsol, and a hydrogen-like model with a calculated band mass of 0.49 free-electron masses binds it by roughly 0.14 eV.", "At a charge of +1, it has 6 O at 2.57 to 2.97 Å, where K had 5 O at 2.63 to 2.91 Å.", "At a charge of −1 the extra electrons spread widely from each of the search's usual starting structures that settled in PBEsol, whose conduction band lies too low. So four distorted starting structures were relaxed again at a k-point where that band lies 0.73 eV higher. None gave a settled structure with those electrons localised in the gap. A DX centre isn't ruled out.", "O₂ is taken as no richer than at 1000 K and 1 bar, and all else is at 0 K. With the Fermi level less than 3.24 eV above the valence-band top its energy is below zero, so it would form until it had pushed the Fermi level back.", "Only the nearest neighbours are listed, so longer bonds may be left out. HSE06 often makes so wide a gap too narrow, by a few tenths of an eV or, in the widest, by over 2 eV, so levels may lie further from one edge or both than is given, and one just inside the true gap may be missed. The edges' error also passes into the formation energies of charged states, and of those with a shallow or localised carrier."]}, "run_times": {"this_property": ["Our DFT code, r²SCAN single point (30 atoms, 24 k-points): 13 s on 4 vCPUs (AMD EPYC).", "Our DFT code, HSE06 single point (30 atoms, 12 k-points): 91 s on 16 vCPUs (AMD EPYC).", "Our DFT code, r²SCAN single point with band energies (30 atoms, 40 k-points, bands at 4 k-points): 10 s on 16 vCPUs (AMD EPYC).", "Our DFT code, r²SCAN DFPT Γ-point phonons, permittivity and Born charges with their ground state (30 atoms, 24 k-points, further k-points of its own for the field's response): 84 s on 16 vCPUs (AMD EPYC).", "pydefect, finite-size charge corrections, 12 runs: 2 to 3 s each on 4 vCPUs (Intel Xeon), summing to 28 s.", "Our DFT code, r²SCAN single point, 2 runs (60 atoms, 1 k-point): 14 s and 17 s (charged cell) on 4 vCPUs (Intel Xeon).", "Its runs, timed or not, include those on the perfect crystal, and any on an element, but not those behind its hull of competing phases."]}}